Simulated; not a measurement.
{"fragment": "SiCl", "formula": "SiCl", "covered_by": "O*, 12 in the cell, or 10.8 a nm²", "face": "CoSi₂(111)", "about": "Part of a network of reactions for the thermal atomic layer deposition of CoSi2 on itself. The slab was cut from the crystal at rev-vdW-DF2's lattice (a = 5.349 Å), and is 10.7 Å thick, with its lowest 50% of atoms held and Si outermost. In rev-vdW-DF2 it had the lowest surface energy of 18 endings of 9 low-index faces that aren't polar, each in its smallest cell, at chemical potentials midway between those of the film's equilibria with its two neighbouring solids. In rev-vdW-DF2's tests of this slab with Cl, CO and an adatom, a finer k-mesh than the energies' moved an energy of adsorption by up to 0.02 eV (1.6%), a wider cell (where the site was the same) by 0.01 eV (1.2%), and more held layers by 0.09 eV (7.5%), where the percentages are of those energies' mean size.", "method": "Plane-wave PAW DFT in our DFT code. rev-vdW-DF2 made the structures and vibrations, from starts that learned potentials proposed, and r²SCAN+rVV10, optB88-vdW and RPBE are single points on those structures. optB88-vdW is close kin to rev-vdW-DF2, so their agreement shows little. RPBE has no dispersion, so it binds large fragments too weakly, to the slab and to each other. A star marks what is adsorbed. Energies are electronic, with no zero-point energy unless they say so. PET-MAD ran with D3 dispersion. The slab is Co36Si72, with its lowest 54 atoms held, in a cell of 1.12 nm² by 27.5 Å, with a dipole correction. Its k-mesh is 2×2 shifted for structures and 3×3 shifted for energies, which are extrapolated from a Gaussian smearing of 0.2 eV. Each energy had a search for lower electronic states. rev-vdW-DF2's also tested for a magnet, and the other methods have spin only where it found one. In a bond or a structure the slab's atoms are marked (s) and the layer's (l), and z is from the slab's highest atom under the layer alone. Atoms count as bonded within 1.22 times the sum of their covalent radii plus 0.1 Å, and hollows of different stacking aren't told apart. Wavenumbers are with the slab held still, so by the reduced mass the stretch of a bond to one of its atoms is too low, by up to about half where that atom is much the lighter. The layer is held still too, so the stretch of a heavy atom's bond to one of its light atoms can be several times too low. The layer's copies are spectators, and whatever the equation names is added to them. Every structure has that same count, which stay whole on the slab but are arranged anew, and its energy is taken against the layer alone, as its own search arranged it, which needn't be the lowest way. What is added can squeeze the spectators into the rest of a small cell, which can cost more than on a wide face at this coverage. Only a metal atom that is added, bare or in a complex, may bond to spectators, and not if one of its ligands is their like. Any other bond to one counts as another species, and so as another step. Whether such a layer would form, or last at a process's temperature, isn't tested here.", "the_layer_alone_in_rev-vdW-DF2": {"copies_by_their_bonds": {"O to 1 Co and 1 Si": 4, "O to 2 Si": 4, "O to 2 Co and 1 Si": 2, "O to 1 Co and 2 Si": 2}, "copies_under_a_slab_atom": 1, "it_rebuilds_the_face": "It moves atoms of the slab by up to about 1.7 Å."}, "known_errors": ["Against 9 binding energies of H, O and small molecules on Ru, Rh and Ir, derived from measurements, the mean absolute error was 0.33 eV (29% of the mean size) in rev-vdW-DF2, 0.49 (43%) in r²SCAN+rVV10, 0.33 (29%) in optB88-vdW and 0.29 (25%) in RPBE. In rev-vdW-DF2, all of them were too strong. RPBE's error is mostly that of NH₃ and two alkanes, which it binds too weakly or not at all. In rev-vdW-DF2, 7 differences between them of over 0.2 eV (0.61 on average) were 25% off, and 100% had the right sign. So rev-vdW-DF2 missed our pass mark (0.2 eV and 25%, with differences under 50% off and 85% right in sign). Trends between faces are barely tested. No measured case had a halogen, a precursor or a large ligand, or was on Mo or a compound.", "That check is of clean faces. Among spectators only two values were checked, water's binding among O on Ru and CO's barrier to burning among O on Rh (with 0.44 of a layer, against the measured 0.5), and the mean absolute error was 0.18 eV (20% of the mean size) in rev-vdW-DF2, 0.33 (37%) in r²SCAN+rVV10, 0.18 (21%) in optB88-vdW and 0.27 (30%) in RPBE. These are too few for a pass.", "A lower arrangement may exist. A fragment that is no step's reactant has seldom had such a start.", "Of 161 random states and tops on covered faces, a search twice as long from another seed found one lower by over 0.1 eV for 29 (18%), by 1.12 eV at most, and only a higher one for 25. It found one for 1 of the 2 that had none.", "In 14 random cases with no spin in the narrower cells, VASP's r²SCAN+rVV10 gave the saddles' heights over their two ends within 0.008 eV of this program's on average (1.0% of their mean size), and 0.04 eV at worst."], "search": "The learned potential PET-MAD relaxed 56 starts, and then 32 changes to the lowest. Some were set aside, as it bonded to a spectator (24 starts); one of the slab's atoms left its site (7 starts); it broke up (1 start); two spectators came within bonding distance (1 start). Another learned potential relaxed the lowest again. DFT relaxed 5 of the proposed structures.", "reaction": "SiH4(g) + HCl(g) → SiCl* + 2.5 H2(g)", "its_energy_eV": {"covered": {"r²SCAN+rVV10": -1.3, "optB88-vdW": -1.14, "RPBE": -0.59, "signs": "agree"}, "clean": {"rev-vdW-DF2": -1.47, "r²SCAN+rVV10": -1.78, "optB88-vdW": -1.28, "RPBE": -1.19}}, "rise_from_the_clean_face_eV": {"r²SCAN+rVV10": 0.49, "optB88-vdW": 0.14, "RPBE": 0.6, "signs": "agree"}, "in_rev-vdW-DF2": {"bonded": "Si to 1 Co and 3 Si", "bonded_on_the_clean_face": "Si to 3 Co and 4 Si", "bonds_to_the_slab_Å": {"Si1–Si(s)": [2.27, 2.34, 2.57], "Si1–Co(s)": [2.47]}, "own_bonds_Å": {"Si1–Cl2": 2.08}, "bader_charge_e": 0.13, "bader_charges_e": {"Si1": 0.82, "Cl2": -0.68}, "work_function_eV": {"the_layer_alone": 5.95, "with_it": 5.93}, "wavenumbers_cm-1": "56 62 170 274 368 535", "to_the_nearest_spectators_Å": ["Si1–O(l) 3.15", "Si1–O(l) 3.32", "Si1–O(l) 3.35"], "structure_Å": "Si1 0.00 0.00 0.73; Cl2 0.40 1.18 2.39; Co(s) 0.21 0.42 -1.70; Si(s) -1.72 -1.55 0.39; Si(s) 1.67 -1.16 -0.27; Si(s) -0.57 2.19 -0.49; O(l) -3.08 -0.63 0.63; O(l) -2.04 2.57 0.26; O(l) 1.56 -2.88 0.00"}, "doubts": ["Some of these results are doubtful; see the notes after them."], "notes_on_the_results": {"doubts": ["SiCl*, with the layer, moves an atom of the slab by about 2.01 Å, so it doesn't simply lie on the face as that was cut.", "In rev-vdW-DF2 3 of 5 starts of SiCl* didn't stay as they were. The lowest of those bonded to a spectator, or changed or pushed off one, 0.31 eV below the given state, which may be short-lived."]}, "run_times": ["a search for a fragment's layers with the learned potential PET-MAD (126 atoms): 4,763 s on 16 vCPUs (AMD EPYC).", "anneals by molecular dynamics, and relaxations with a learned potential, and not DFT (120 atoms): 95 s on one shared H100.", "relaxations with a learned potential, and not DFT, 2 runs (120 to 122 atoms): 3 s each on one shared H100.", "rev-vdW-DF2 relaxation of a slab in our DFT code, 10 runs (120 to 122 atoms): 89 to 317 s each on 16 vCPUs (AMD EPYC, Intel Xeon).", "rev-vdW-DF2 single point on a slab in our DFT code, with a search for lower electronic states, 6 runs (120 to 122 atoms): 34 to 1,354 s each on 16 vCPUs (AMD EPYC, Intel Xeon).", "a search for a fragment's poses with the learned potential PET-MAD (110 atoms): 160 s on 16 vCPUs (AMD EPYC).", "a search for a fragment's poses among spectators with the learned potential PET-MAD (122 atoms): 838 s on 16 vCPUs (AMD EPYC).", "r²SCAN+rVV10 single point on a slab in our DFT code, with a search for lower electronic states, 3 runs (120 to 122 atoms): 194 to 650 s each on 16 vCPUs (AMD EPYC, Intel Xeon).", "optB88-vdW single point on a slab in our DFT code, with a search for lower electronic states, 3 runs (120 to 122 atoms): 50 to 83 s each on 16 vCPUs (AMD EPYC, Intel Xeon).", "RPBE single point on a slab in our DFT code, with a search for lower electronic states, 3 runs (120 to 122 atoms): 42 to 64 s each on 16 vCPUs (AMD EPYC).", "rev-vdW-DF2 force constants of an adsorbate by finite differences in our DFT code (122 atoms): 570 s on 16 vCPUs (Intel Xeon)."]}